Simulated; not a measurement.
{"formula": "Ba2YScO5", "space_group": "Cmc2_1", "property": "second-order optical susceptibility", "method": {"name": "r²SCAN perturbation theory to third order, for the electrons at low frequency with the ions held", "program": "The DFT code, with our own scripts for the figures over directions", "known_error": "In our tests on 17 crystals with gaps over 1.5 eV in r²SCAN, a main entry was typically 15% from the one measured with infrared light and at worst 3 times it, in NaNO₂, and small entries were far rougher."}, "notes": ["The response has local fields but no excitons, and keeps r²SCAN's own gap, which is about 3.7 eV on its k-mesh, though a mesh can miss the band edges.", "d is half of χ⁽²⁾, in Voigt's notation with x, y and z along a, b and c. Symmetry, and Kleinman's at low frequency, gives the entries that aren't listed, and all change sign in the inverted crystal.", "A powder's d is Kurtz and Perry's root mean square over orientations, which ignores phase matching. The largest d is a size, without its sign.", "Miller's ratio is the powder's d over the cube of the mean linear susceptibility.", "The remaining notes are on the crystal's structure and ground state.", "The gap in r²SCAN is typically 20 to 30% too narrow, by our tests."], "structure": {"cell": {"a": 3.592, "b": 14.091, "c": 11.772}, "sites": [["Ba", "4a", 0, 0.0973, 0], ["Ba", "4a", 0, 0.1484, 0.3824], ["Y", "4a", 0, 0.2147, 0.6642], ["Sc", "4a", 0, 0.4754, 0.23], ["O", "4a", 0, 0.0504, 0.6549], ["O", "4a", 0, 0.2772, 0.0373], ["O", "4a", 0, 0.3215, 0.2793], ["O", "4a", 0, 0.375, 0.686], ["O", "4a", 0, 0.4906, 0.8917]], "relaxed_in": "r²SCAN", "starting_structure": "a calculated one from the Alexandria database"}, "values": {"powder_d_pm_per_V": 1.87, "largest_d_with_pump_and_harmonic_polarised_alike_pm_per_V": 3.09, "light_polarised_for_that_d": "at θ = 57° from z and φ = 0° from x", "d_pm_per_V": {"d31": -2.85, "d33": 1.18, "d32": -0.58}, "refractive_indices_for_light_polarised": {"along a": 2.004, "along b": 2.005, "along c": 1.954}, "miller_ratio_pm_per_V": 0.073}, "ground_state": {"method": "r²SCAN", "program": "dft", "energy_above_hull_meV_per_atom": 56, "magnetic_order": "none"}, "run_times": {"this_property": ["r²SCAN DFPT Raman tensors and χ⁽²⁾ with their ground state (18 atoms, 12 k-points, 48-point k-mesh for the density and further k-points of its own for the field's response): 74 s on 16 vCPUs (AMD EPYC)."]}}